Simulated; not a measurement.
{"series": "Responses to fields and strains: Hf0.5Zr0.5O2 with n Pb on cation sites and n anion vacancies, in a cell of 32 formula units, stress-free", "what_changes": "the number n", "about": "These values are gathered from the members' own records, and the series may have further members that aren't given here. A pair of members is compared in the methods that have both. The methods disagree on it if two put it in opposite orders, each by more than any stated margin, and it's otherwise too close to tell if one is within that margin. Signs are counted likewise. A percentage is null where the mean size is within the margin. Agreement between methods doesn't show that they're right.", "quantities": [{"quantity": "the polar phase's mean static permittivity", "methods_and_checks": ["DFT, for one domain at 0 K, from structures that the learned potential PET-MAD proposed. Each functional has its own relaxations. Against measurements, the static permittivity of stress-free cells in r²SCAN+rVV10 had errors of −31 to +145% (8 values) in HfO2 and its alloys and −11 to +27% (6 values) in ZrO2 and its alloys."], "members": [{"member": "n = 0 (Hf16Zr16O64)", "r²SCAN+rVV10": 22.9, "r²SCAN": 23.6, "PBEsol": 24.2, "LDA": 22.7, "HSE06": 22.7}, {"member": "n = 1 (Zr16Hf15PbO63)", "r²SCAN+rVV10": 23.5, "r²SCAN": 24.2, "PBEsol": 24.8, "LDA": 23.4, "HSE06": 23.3}, {"member": "n = 2 (Hf15Zr15Pb2O62)", "r²SCAN+rVV10": 23.8, "r²SCAN": 24.6, "PBEsol": 25.2, "LDA": 23.8, "HSE06": 23.9}, {"member": "n = 3 (Zr15Hf14Pb3O61)", "r²SCAN+rVV10": 25.3, "r²SCAN": 26.8, "PBEsol": 27.2, "LDA": 25.3, "HSE06": 26.5}], "agreement": {"margin": 0.3, "all methods": {"on_each_member's_sign": {"agree": 4, "disagree": 0}, "on_each_pair's_order": {"agree": 5, "disagree": 0, "too_close_to_tell": 1}}, "r²SCAN against r²SCAN+rVV10": {"on_each_member's_sign": {"agree": 4, "disagree": 0}, "on_each_pair's_order": {"agree": 5, "disagree": 0, "too_close_to_tell": 1}, "mean_difference": 0.925, "mean_absolute_difference_as_percent_of_the_mean_size": 3.9, "mean_absolute_difference_in_changes_between_members_as_percent_of_their_mean_size": 33.3}, "PBEsol against r²SCAN+rVV10": {"on_each_member's_sign": {"agree": 4, "disagree": 0}, "on_each_pair's_order": {"agree": 5, "disagree": 0, "too_close_to_tell": 1}, "mean_difference": 1.47, "mean_absolute_difference_as_percent_of_the_mean_size": 6.2, "mean_absolute_difference_in_changes_between_members_as_percent_of_their_mean_size": 25.3}, "LDA against r²SCAN+rVV10": {"on_each_member's_sign": {"agree": 4, "disagree": 0}, "on_each_pair's_order": {"agree": 5, "disagree": 0, "too_close_to_tell": 1}, "mean_difference": -0.075, "mean_absolute_difference_as_percent_of_the_mean_size": 0.3, "mean_absolute_difference_in_changes_between_members_as_percent_of_their_mean_size": 9.3}, "HSE06 against r²SCAN+rVV10": {"on_each_member's_sign": {"agree": 4, "disagree": 0}, "on_each_pair's_order": {"agree": 5, "disagree": 0, "too_close_to_tell": 1}, "mean_difference": 0.225, "mean_absolute_difference_as_percent_of_the_mean_size": 1.8, "mean_absolute_difference_in_changes_between_members_as_percent_of_their_mean_size": 60.0}}}, {"quantity": "the polar phase's e33, in C/m²", "methods_and_checks": ["DFT, for one domain at 0 K, from structures that the learned potential PET-MAD proposed. Each functional has its own relaxations. Signs are for an axis along the polarisation, as counted from the fluorite structure. This quantity wasn't checked against measurements in HfO2 or ZrO2."], "members": [{"member": "n = 0 (Hf16Zr16O64)", "r²SCAN+rVV10": -1.52, "r²SCAN": -1.37, "PBEsol": -1.44, "LDA": -1.61, "HSE06": -1.35}, {"member": "n = 1 (Zr16Hf15PbO63)", "r²SCAN+rVV10": -1.44, "r²SCAN": -1.28, "PBEsol": -1.37, "LDA": -1.57, "HSE06": -1.24}, {"member": "n = 2 (Hf15Zr15Pb2O62)", "r²SCAN": -1.19, "PBEsol": -1.29, "LDA": -1.51, "HSE06": -1.15}, {"member": "n = 3 (Zr15Hf14Pb3O61)", "r²SCAN": -1.64, "PBEsol": -1.69, "LDA": -1.76, "HSE06": -1.67}]}, {"quantity": "the polar phase's d33 with its plane clamped, in pm/V", "methods_and_checks": ["DFT, for one domain at 0 K, from structures that the learned potential PET-MAD proposed. Each functional has its own relaxations. Signs are for an axis along the polarisation, as counted from the fluorite structure. This quantity wasn't checked against measurements in HfO2 or ZrO2."], "members": [{"member": "n = 0 (Hf16Zr16O64)", "r²SCAN+rVV10": -3.88, "r²SCAN": -3.48, "PBEsol": -3.82, "LDA": -4.16, "HSE06": -3.32}, {"member": "n = 1 (Zr16Hf15PbO63)", "r²SCAN+rVV10": -3.92, "r²SCAN": -3.44, "PBEsol": -3.86, "LDA": -4.31, "HSE06": -3.24}, {"member": "n = 2 (Hf15Zr15Pb2O62)", "r²SCAN": -3.47, "LDA": -4.49, "HSE06": -3.28}, {"member": "n = 3 (Zr15Hf14Pb3O61)", "r²SCAN": -5.22, "PBEsol": -5.67, "LDA": -5.66, "HSE06": -5.36}]}, {"quantity": "the tetragonal phase's mean static permittivity", "methods_and_checks": ["DFT, for one domain at 0 K, from structures that the learned potential PET-MAD proposed. Each functional has its own relaxations. Against measurements, the static permittivity of stress-free cells in r²SCAN+rVV10 had errors of −31 to +145% (8 values) in HfO2 and its alloys and −11 to +27% (6 values) in ZrO2 and its alloys."], "members": [{"member": "n = 0 (Hf16Zr16O64)", "r²SCAN+rVV10": 60.2, "r²SCAN": 77.3, "PBEsol": 63.4, "LDA": 46.2, "HSE06": 62.9}, {"member": "n = 1 (Zr16Hf15PbO63)", "note": "In r²SCAN, PBEsol and HSE06 the tetragonal cell has distorted with the cell's own period, and only 41 to 59% of the Hf and Zr that could have eight bonds keep them. That can halve its permittivity. The other methods are in a less distorted form. In r²SCAN+rVV10 the tetragonal cell would deform if it were wholly free, so its permittivity is only that of a held cell. The other methods weren't tested for that. The tetragonal phase's ions don't respond linearly to fields of ±1 MV/cm in r²SCAN+rVV10, so its linear values may hold only for much smaller ones.", "PBEsol": 40.1, "LDA": 51.0, "HSE06": 35.9}, {"member": "n = 2 (Hf15Zr15Pb2O62)", "note": "In every method the tetragonal cell has distorted with the cell's own period, and only 31 to 36% of the Hf and Zr that could have eight bonds keep them. That can halve its permittivity.", "r²SCAN+rVV10": 28.0, "r²SCAN": 29.2, "PBEsol": 29.7, "LDA": 29.3, "HSE06": 29.2}, {"member": "n = 3 (Zr15Hf14Pb3O61)", "note": "In every method the tetragonal cell has distorted with the cell's own period, and only 33 to 39% of the Hf and Zr that could have eight bonds keep them. That can halve its permittivity.", "r²SCAN+rVV10": 28.5, "r²SCAN": 29.4, "PBEsol": 30.2, "LDA": 29.4, "HSE06": 28.6}]}, {"quantity": "the monoclinic phase's mean static permittivity", "methods_and_checks": ["DFT, for one domain at 0 K, from structures that the learned potential PET-MAD proposed. Each functional has its own relaxations. Against measurements, the static permittivity of stress-free cells in r²SCAN+rVV10 had errors of −31 to +145% (8 values) in HfO2 and its alloys and −11 to +27% (6 values) in ZrO2 and its alloys."], "members": [{"member": "n = 0 (Hf16Zr16O64)", "r²SCAN+rVV10": 18.5, "r²SCAN": 18.8, "PBEsol": 19.4, "LDA": 18.5, "HSE06": 18.1}, {"member": "n = 1 (Zr16Hf15PbO63)", "r²SCAN+rVV10": 19.2, "r²SCAN": 19.5, "PBEsol": 20.1, "LDA": 19.1, "HSE06": 18.7}, {"member": "n = 2 (Hf15Zr15Pb2O62)", "r²SCAN+rVV10": 19.8, "r²SCAN": 20.2, "PBEsol": 20.8, "LDA": 19.8, "HSE06": 19.5}, {"member": "n = 3 (Zr15Hf14Pb3O61)", "r²SCAN+rVV10": 23.3, "r²SCAN": 21.8, "PBEsol": 22.1, "LDA": 23.0, "HSE06": 21.0}], "agreement": {"margin": 0.2, "all methods": {"on_each_member's_sign": {"agree": 4, "disagree": 0}, "on_each_pair's_order": {"agree": 6, "disagree": 0}}, "r²SCAN against r²SCAN+rVV10": {"on_each_member's_sign": {"agree": 4, "disagree": 0}, "on_each_pair's_order": {"agree": 6, "disagree": 0}, "mean_difference": -0.125, "mean_absolute_difference_as_percent_of_the_mean_size": 3.1, "mean_absolute_difference_in_changes_between_members_as_percent_of_their_mean_size": 38.0}, "PBEsol against r²SCAN+rVV10": {"on_each_member's_sign": {"agree": 4, "disagree": 0}, "on_each_pair's_order": {"agree": 6, "disagree": 0}, "mean_difference": 0.4, "mean_absolute_difference_as_percent_of_the_mean_size": 5.0, "mean_absolute_difference_in_changes_between_members_as_percent_of_their_mean_size": 44.0}, "LDA against r²SCAN+rVV10": {"on_each_member's_sign": {"agree": 4, "disagree": 0}, "on_each_pair's_order": {"agree": 6, "disagree": 0}, "mean_difference": -0.1, "mean_absolute_difference_as_percent_of_the_mean_size": 0.5, "mean_absolute_difference_in_changes_between_members_as_percent_of_their_mean_size": 6.7}, "HSE06 against r²SCAN+rVV10": {"on_each_member's_sign": {"agree": 4, "disagree": 0}, "on_each_pair's_order": {"agree": 6, "disagree": 0}, "mean_difference": -0.875, "mean_absolute_difference_as_percent_of_the_mean_size": 4.3, "mean_absolute_difference_in_changes_between_members_as_percent_of_their_mean_size": 40.7}}}]}